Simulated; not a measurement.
{"step": "CHNH2* → NH2* + CH*", "face": "NbSi₂(10-12)", "about": "Part of a network of reactions for the thermal atomic layer deposition of NbSi2 on itself. The slab was cut from the crystal at rev-vdW-DF2's lattice (a = 4.810, c = 6.607 Å), and is 7.6 Å thick, with its lowest 52% of atoms held and Si outermost. In rev-vdW-DF2 it had the lowest surface energy, by only 1 to 3%, of 24 endings of 6 low-index faces that aren't polar, each in its smallest cell, at chemical potentials midway between those of the film's equilibria with its two neighbouring solids. In rev-vdW-DF2's tests of this slab with Cl, CO and an adatom, a finer k-mesh than the energies' moved an energy of adsorption by up to 0.006 eV (0.5%), a wider cell (where the site was the same) by 0.01 eV (1.0%), and more held layers by 0.03 eV (2.5%), where the percentages are of those energies' mean size.", "method": "Plane-wave PAW DFT in our DFT code. rev-vdW-DF2 made the structures and vibrations, from starts that learned potentials proposed, and r²SCAN+rVV10, optB88-vdW and RPBE are single points on those structures. optB88-vdW is close kin to rev-vdW-DF2, so their agreement shows little, and RPBE has no dispersion, so it binds large fragments too weakly. A star marks what is adsorbed. Each fragment is alone in its cell on a clean face, where a film that grows is crowded and rough. Energies are electronic, with no zero-point energy unless they say so. The slab is Nb27Si60, with its lowest 45 atoms held, in a cell of 1.53 nm² by 22.5 Å, with a dipole correction. Its k-mesh is 2×2 shifted for structures and 3×3 shifted for energies, which are extrapolated from a Gaussian smearing of 0.2 eV. Each energy had a search for lower electronic states. rev-vdW-DF2's also tested for a magnet, and the other methods have spin only where it found one. Wavenumbers are with the slab held still, so by the reduced mass the stretch of a bond to one of its atoms is too low, by up to about half where that atom is much the lighter. Reactants and products are each at their lowest found, and apart, from runs that aren't among those timed here. Atoms count as bonded within 1.22 times the sum of their covalent radii plus 0.1 Å, and hollows of different stacking aren't told apart.", "search": "The learned potential PET-MAD began 18 scans and 40 guesses with the bonds half made, and refined the lowest, which it also tried at 24 other places. Another learned potential climbed from 32 copies of the lowest tops. DFT tried 3 of the lowest paths, and a lower one may exist. Moves between sites and conformers are taken to be faster than the step. One calculator jumped between all these structures, which is the likely cause of any warning on its trajectory's energy.", "known_errors": ["Against 15 barriers of small molecules on Ru, Rh, Ir and NiAl, derived from measurements (three are those of functionals that match molecular beams, one of them RPBE), the mean absolute error was 0.41 eV (46% of the mean size) in rev-vdW-DF2, 0.50 (55%) in r²SCAN+rVV10, 0.35 (39%) in optB88-vdW and 0.16 (18%) in RPBE. On average rev-vdW-DF2 put the 7 from the gas 0.56 eV (77%) too low, the 5 splittings on the surface 0.29 eV (31%) too low and the 3 recombinations 0.28 eV (22%) too high. In rev-vdW-DF2, 29 differences between them of over 0.2 eV (0.87 on average) were 58% off, and 86% had the right sign. So rev-vdW-DF2 missed our pass mark (0.2 eV and 25%, with differences under 50% off and 85% right in sign). RPBE met it. Trends between faces are barely tested. No measured case had a halogen, a precursor or a large ligand, or was on Mo or a silicide.", "A random 162 steps were searched again on PET-MAD alone, about three times as hard and from another seed. In rev-vdW-DF2 its top was over 0.1 eV lower (about 14% of a typical barrier) in 24, and that much higher in 11. Only 10 of the lower ones were converged saddles that lead to the products, and those were at most 0.5 eV lower.", "As a test of the program alone, VASP made r²SCAN+rVV10 single points on the same structures for 1099 steps of smaller fragments without spin. Its barriers differed from our DFT code's by a mean 0.004 eV (0.6% of their mean size), and by at most 0.03."], "outcome": "The top is a saddle that was converged on DFT's forces, with a negative curvature along its mode. DFT relaxations from its two sides gave the structures before and after it. Those could stop at 0.05 eV/Å, so either may be a shelf and no true minimum.", "top_above_the_reactants_eV": {"rev-vdW-DF2": 0.95, "r²SCAN+rVV10": 0.94, "optB88-vdW": 0.96, "RPBE": 0.89, "range": "0.07 eV, 7% of their mean size (0.02 eV without RPBE)"}, "reaction_energy_eV": {"rev-vdW-DF2": -1.33, "r²SCAN+rVV10": -1.52, "optB88-vdW": -1.33, "RPBE": -1.38, "range": "0.19 eV, 14% of their mean size (0.19 eV without RPBE)", "signs": "agree"}, "rates": {"about": "By transition-state theory, at kT/h over the highest in free energy of the top and the two sides, with no tunnelling, diffusion or count of equivalent paths. Where two fragments meet, a constant is per site, and is to be multiplied by both coverages. The adsorbate's atoms vibrate harmonically on a rigid slab, with imaginary modes and those under 50 cm⁻¹ raised to that, which understates the entropy of what is loosely bound.", "°C": [200, 300, 400], "forward": {"rev-vdW-DF2_zero_point_change_to_the_top_eV": -0.08, "rev-vdW-DF2_prefactor_over_the_top_at_300_°C_per_s": "9.9e+12", "log10_rate_constant_per_s": {"rev-vdW-DF2": [3.7, 5.4, 6.6], "r²SCAN+rVV10": [3.8, 5.5, 6.7], "optB88-vdW": [3.6, 5.3, 6.5], "RPBE": [4.3, 5.9, 7.0], "range": [0.7, 0.6, 0.5], "range_without_RPBE": [0.2, 0.2, 0.2]}}, "backward": {"rev-vdW-DF2_zero_point_change_to_the_top_eV": -0.03, "rev-vdW-DF2_prefactor_over_the_top_at_300_°C_per_s": "1.0e+13", "log10_rate_constant_per_s": {"rev-vdW-DF2": [-11.0, -6.8, -3.8], "r²SCAN+rVV10": [-12.9, -8.3, -5.1], "optB88-vdW": [-11.2, -6.9, -3.9], "RPBE": [-10.9, -6.7, -3.7], "range": [2.0, 1.6, 1.4], "range_without_RPBE": [1.9, 1.5, 1.3]}}}, "in_rev-vdW-DF2": {"apart": {"CHNH2*": "C to 2 Nb and 1 Si; N to 1 Nb", "CH*": "C to 1 Nb and 2 Si", "NH2*": "N to 1 Nb and 1 Si"}, "along_the_path": {"before": {"eV_against_the_top_on_the_structures_mesh": -0.39, "parting_C1–N3_Å": 1.52, "bonded": "C to 1 Nb and 1 Si; N to 1 Si"}, "top": {"eV_against_the_top_on_the_structures_mesh": 0.0, "parting_C1–N3_Å": 2.0, "bonded": "C to 1 Nb and 1 Si; N to 1 Si"}, "after": {"eV_against_the_top_on_the_structures_mesh": -2.29, "parting_C1–N3_Å": 3.3, "bonded": "C to 1 Nb and 2 Si; N to 1 Nb and 1 Si"}}, "at_the_top": {"bonds_to_the_slab_Å": {"C1–Si(s)": [1.87], "C1–Nb(s)": [2.26], "N3–Si(s)": [1.86]}, "own_bonds_Å": {"C1–H2": 1.1, "N3–H4": 1.03, "N3–H5": 1.03}, "bader_charge_e": -1.47, "bader_charges_e": {"C1": -1.01, "H2": 0.05, "N3": -1.25, "H4": 0.37, "H5": 0.37}, "work_function_eV": {"clean": 4.98, "with_it": 4.53}, "d_band_centre_of_the_bonded_atoms_when_clean_eV": 0.59, "largest_move_of_a_slab_atom_Å": 0.51, "wavenumbers_cm-1": "461i 165 232 378 477 549 617 745 817 840 1016 1512 3022 3294 3386", "structure_Å": "C1 0.00 0.00 0.34; H2 -0.38 0.04 1.36; N3 1.88 -0.17 1.01; H4 1.91 -1.11 1.44; H5 1.92 0.52 1.77; Nb(s) -0.70 -1.17 -1.47; Si(s) 0.21 1.57 -0.65; Si(s) 3.06 0.16 -0.40"}}, "doubts": ["Some of these results are doubtful; see the notes after them."], "notes_on_the_results": {"doubts": ["CHNH2* moves an atom of the slab by 1.05 Å, so it doesn't simply lie on the face as that was cut."]}, "run_times": ["a search for a fragment's poses with the learned potential PET-MAD (92 atoms): 124 s on 16 vCPUs (AMD EPYC).", "a search for a step's saddles with the learned potential PET-MAD (92 atoms): 437 s on 16 vCPUs (AMD EPYC).", "rev-vdW-DF2 search for a saddle and its ends in our DFT code, with the learned potential PET-MAD choosing the steps (92 atoms): 588 s on 16 vCPUs (AMD EPYC).", "rev-vdW-DF2 relaxation of a slab in our DFT code (87 atoms): 33 s on 16 vCPUs (AMD EPYC).", "rev-vdW-DF2 single point on a slab in our DFT code, with a search for lower electronic states, 3 runs (87 to 92 atoms): 16 to 239 s each on 16 vCPUs (AMD EPYC).", "r²SCAN+rVV10 single point on a slab in our DFT code, with a search for lower electronic states, 2 runs (87 to 92 atoms): 126 to 150 s each on 16 vCPUs (AMD EPYC).", "optB88-vdW single point on a slab in our DFT code, with a search for lower electronic states, 2 runs (87 to 92 atoms): 36 to 161 s each on 16 vCPUs (AMD EPYC, Intel Xeon).", "RPBE single point on a slab in our DFT code, with a search for lower electronic states, 2 runs (87 to 92 atoms): 31 to 37 s each on 16 vCPUs (AMD EPYC).", "searches for saddles and their ends with a learned potential, and not DFT (92 atoms): 6 s on one shared H100.", "rev-vdW-DF2 force constants of an adsorbate by finite differences in our DFT code (92 atoms): 1,385 s on 16 vCPUs (Intel Xeon)."]}